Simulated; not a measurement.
{"material": "amorphous Si₆₃P₂₅Y₁₂ oxide", "nominal_atomic_percent": {"O": 67.37, "P": 8.16, "Si": 20.55, "Y": 3.92}, "how_its_cells_were_made": "The learned potential PET-MAD-S 1.6 cooled 6 melts of about 99 atoms (starting temperature 3800 to 4400 K) at 84 to 97 K/ps, with its pressure corrected to DFT's, to 45% of their starting temperature, and then to 300 K in a few ps. VASP, in r²SCAN+rVV10 without spin, then relaxed each glass's atoms and volume at 0 K. Springs kept the hot anions from pairing. So fast a quench leaves more disorder than a real glass has, and the composition may really crystallise or unmix.", "cells": 6, "density": {"method": "The volume that VASP's r²SCAN+rVV10 gave after the learned potential's quench.", "known_error": "It was 4% from the measured density (root mean square) in 45 oxide glasses and dense films.", "g_per_cm3": 2.66}, "thermal_conductivity": {"method": "Calculated by the harmonic theory of Allen and Feldman, in r²SCAN+rVV10 without spin, by our plane-wave PAW DFT code. That relaxed each cell's atoms again at its volume, to 0.003 eV/Å, and found its force constants by perturbation theory, at 500 eV and Γ. They were interpolated to 4×4×4 wavevectors, with the long-ranged forces of the Born charges. A mode's diffusivity sums its couplings to the others by the heat flux, and we gave that sum's delta function a Gaussian's standard deviation of 1.5 meV, which is four spacings of the lower half of the modes. The modes have Bose–Einstein statistics, and the structure is frozen at every temperature. Anharmonicity, the long free paths of sound waves, any electrons' heat and a film's interfaces are left out.", "known_error": "It usually reads low, and it failed its check on films. For about 55 bulk oxide glasses at room temperature, it gave a median 0.8 of the measured value, and 0.65 to 1.1 for eight in ten. About a quarter of those were measured as diffusivities, which we multiplied by our own heat capacities. For 19 oxide and nitride films the median was 0.8 too, but that range was 0.5 to 1.6, and it predicted the changes between one laboratory's films no better than assuming none. In–Zn and In–Ga–Zn oxides read 0.45 to 0.75, and no oxide of Hf or Zr could be checked. Other temperatures are nearly unchecked, and the cold values can be much lower still, as Si₃N₄'s was at 100 K.", "numerical_tests": "In tests on three to fourteen oxide cells each, other k-points, a higher cutoff or HSE06 moved the value at 300 K by under 2%. Twice the atoms moved Al₂O₃'s by 2%, and SiO₂'s by −1 ± 8%. VASP's force constants, with our own sum, agreed within 3% in two cells.", "cautions": ["Some of these results are doubtful; see the notes after them."], "at_300_k_w_per_m_k": 0.759, "its_standard_error_over_the_cells": 0.02, "by_cell_at_300_k_w_per_m_k": {"1": 0.746, "2": 0.706, "3": 0.799, "4": 0.729, "5": 0.737, "6": 0.833}, "thermal_diffusivity_at_300_k_mm2_per_s": 0.424, "by_temperature_w_per_m_k": {"100 K": 0.405, "150 K": 0.544, "200 K": 0.638, "250 K": 0.707, "300 K": 0.759, "400 K": 0.832, "500 K": 0.879, "600 K": 0.911}, "notes_on_the_results": {"cautions": ["In cell 5, some interpolated modes away from Γ are imaginary, and are left out."]}}, "minimum_thermal_conductivity": {"method": "Cahill and Pohl's formula, for comparison, with the speeds of sound from Voigt's averages of VASP's r²SCAN+rVV10 elastic constants. For those a learned potential proposed how the ions follow a strain.", "known_error": "For about 75 oxides and nitrides, the value at 300 K was a median 1.0 times the measured one, and 0.7 to 1.6 for eight in ten. Such cells' Young's moduli average about a fifth under the measured ones, so the speeds are probably a tenth low.", "longitudinal_and_transverse_speeds_km_per_s": [5.26, 3.08], "at_300_k_w_per_m_k": 0.97, "at_high_temperature_w_per_m_k": 1.1}, "thermodynamics": {"method": "Our harmonic sums over the same r²SCAN+rVV10 modes of our DFT code, at constant volume.", "known_error": "They weren't checked against measurements. They leave out anharmonicity, expansion, the glass transition and the configurational entropy.", "heat_capacity_j_per_g_k": {"100 K": 0.256, "150 K": 0.391, "200 K": 0.503, "250 K": 0.595, "300 K": 0.672, "400 K": 0.789, "500 K": 0.87, "600 K": 0.925}, "vibrational_entropy_at_300_k_j_per_k_and_mole_of_atoms": 15.2, "zero_point_energy_mev_per_atom": 101.0}, "vibrations": {"method": "Our sums over the same harmonic r²SCAN+rVV10 modes and Allen–Feldman diffusivities of our DFT code, with the cells pooled. A participation ratio is 1 where all atoms share a mode's energy equally.", "known_error": "They weren't checked against measurements. In four cells of various glasses, VASP's wavenumbers agreed within about 5 cm⁻¹ (root mean square). So small a cell describes the lowest band poorly, and overstates a localised mode's participation ratio.", "columns": ["per cent of the modes", "their mean diffusivity in mm²/s", "per cent of the conductivity at 300 K", "their mean participation ratio at Γ", "per cent of the infrared intensity at Γ, by the Born charges of every cell"], "by_wavenumber_per_cm": {"0 to 100": [7.4, 0.784, 22.1, 0.41, 0.2], "100 to 200": [12.6, 0.612, 28.7, 0.44, 0.9], "200 to 300": [11.9, 0.445, 18.3, 0.44, 2.2], "300 to 400": [12.5, 0.342, 13.1, 0.45, 4.9], "400 to 500": [11.9, 0.262, 8.4, 0.43, 9.9], "500 to 600": [7.0, 0.183, 2.9, 0.33, 4.6], "600 to 700": [4.5, 0.231, 1.9, 0.34, 2.5], "700 to 800": [5.9, 0.213, 1.8, 0.27, 4.0], "800 to 900": [4.1, 0.11, 0.5, 0.17, 4.0], "900 to 1000": [3.3, 0.075, 0.2, 0.08, 12.0], "1000 to 1100": [7.4, 0.165, 0.8, 0.19, 30.3], "1100 to 1200": [7.1, 0.249, 0.9, 0.22, 17.2], "1200 to 1300": [3.7, 0.233, 0.3, 0.12, 6.4], "1300 to 1400": [0.7, 0.045, 0.0, 0.03, 1.0]}}, "dielectric_response": {"method": "Perturbation theory in r²SCAN+rVV10 by our DFT code, on a shifted 2×2×2 mesh, with the ions' part from the harmonic modes at Γ. One soft mode can dominate that part in a cell, so these are medians over every cell.", "known_error": "These weren't themselves checked against measurements. In 356 oxide cells both constants were a median 2% above those of a method in VASP, whose static constant erred by about 25% against measured oxides. That one was 1.6 to 1.8 times too high for five of nine films with much La or Zr, and only 0.4 to 0.6 of the four highest measured constants, those of Nb₂O₅, SrTa₂O₆, LaLuO₃ and a bismuth borate.", "electronic_dielectric_constant": 2.35, "static_dielectric_constant": 5.11, "mean_born_charges_e": {"O": -1.64, "P": 3.54, "Si": 3.29, "Y": 3.59}}, "run_times": ["r²SCAN+rVV10 relaxation, perturbation theory with a field and Allen–Feldman sums in our DFT code, 6 runs (98 to 101 atoms): 323 to 502 s each on 16 vCPUs (AMD EPYC)."]}